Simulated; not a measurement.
{"series": "Capture at the levels of Cd_Te in zinc-blende CdTe", "what_changes": "the charge", "about": "These values are gathered from the members' own records, and the series may have further members that aren't given here. A pair of members is compared in the methods that have both. The methods disagree on it if two put it in opposite orders, each by more than any stated margin, and it's otherwise too close to tell if one is within that margin. Signs are counted likewise. A percentage is null where the mean size is within the margin. Agreement between methods doesn't show that they're right.", "quantities": [{"quantity": "the level above the valence band, in eV", "methods_and_checks": ["DFT, in supercells of 120 to 224 sites, with the screened hybrid HSE06, r²SCAN with 1/ε∞ of exact exchange (DD-r²SCAN), the middle-range hybrid HISS and plain r²SCAN. Each has its own band edges and its own curves, along the line between the two charges' minima. A small v is a vacancy. HSE06's levels passed their lab check, missing 55 measured ones, mostly in Si, Ge and GaN, by 0.13 eV on average (10% of the gap), while HISS's and r²SCAN's failed it. HSE06's differences within a host missed by 0.14 eV, nearly their own mean size, its only three in oxides were about 0.4 eV too shallow, and no gate oxide or silicon nitride was checked."], "members": [{"member": "(+2/+1)", "HSE06": 1.16, "DD-r²SCAN": 1.19, "HISS": 1.3}, {"member": "(+1/0)", "note": "Its own record has further notes.", "HSE06": 1.16, "DD-r²SCAN": 1.22, "HISS": 1.42, "r²SCAN": 0.74}], "agreement": {"margin": 0.03, "all methods": {"on_each_member's_sign": {"disagree": 0}, "on_each_pair's_order": {"agree": 0, "disagree": 0}}, "DD-r²SCAN against HSE06": {"on_each_member's_sign": {"disagree": 0}, "on_each_pair's_order": {"agree": 0, "disagree": 0}, "mean_difference": 0.045, "mean_absolute_difference_as_percent_of_the_mean_size": 3.9, "mean_absolute_difference_in_changes_between_members_as_percent_of_their_mean_size": null}, "HISS against HSE06": {"on_each_member's_sign": {"disagree": 0}, "on_each_pair's_order": {"agree": 0, "disagree": 0}, "mean_difference": 0.2, "mean_absolute_difference_as_percent_of_the_mean_size": 17.2, "mean_absolute_difference_in_changes_between_members_as_percent_of_their_mean_size": null}}}, {"quantity": "the mean of the two charges' relaxation energies, in eV", "methods_and_checks": ["DFT, in supercells of 120 to 224 sites, with the screened hybrid HSE06, r²SCAN with 1/ε∞ of exact exchange (DD-r²SCAN), the middle-range hybrid HISS and plain r²SCAN. Each has its own band edges and its own curves, along the line between the two charges' minima. A small v is a vacancy. These missed their lab check: 20 in HSE06, mostly in GaN, were too large by 0.17 eV on average (53% of their mean), as an offset and not a factor, though changes within a host were good to 28%."], "members": [{"member": "(+2/+1)", "note": "HSE06's, DD-r²SCAN's and HISS's rest on an extended curve.", "HSE06": 0.58, "DD-r²SCAN": 0.61, "HISS": 0.62}, {"member": "(+1/0)", "note": "Its own record has further notes.", "DD-r²SCAN": 0.73, "HISS": 0.76, "r²SCAN": 0.65}]}, {"quantity": "the classical barrier to capturing an electron, in eV, where the level is in the gap and the curves give one under 2.5", "methods_and_checks": ["DFT, in supercells of 120 to 224 sites, with the screened hybrid HSE06, r²SCAN with 1/ε∞ of exact exchange (DD-r²SCAN), the middle-range hybrid HISS and plain r²SCAN. Each has its own band edges and its own curves, along the line between the two charges' minima. A small v is a vacancy. These missed their lab check: half of 16 in HSE06 were 0.12 to 2.3 eV where the measured activation energy is under 0.09, so a high one doesn't show that the real capture is slow."], "members": [{"member": "(+2/+1)", "note": "HSE06's, DD-r²SCAN's and HISS's rest on an extended curve.", "HSE06": 0.03, "DD-r²SCAN": 0.0, "HISS": 0.01}, {"member": "(+1/0)", "note": "Its own record has further notes.", "DD-r²SCAN": 0.05}]}, {"quantity": "the classical barrier to capturing a hole, in eV, where the level is in the gap and the curves give one under 2.5", "methods_and_checks": ["DFT, in supercells of 120 to 224 sites, with the screened hybrid HSE06, r²SCAN with 1/ε∞ of exact exchange (DD-r²SCAN), the middle-range hybrid HISS and plain r²SCAN. Each has its own band edges and its own curves, along the line between the two charges' minima. A small v is a vacancy. These missed their lab check: half of 16 in HSE06 were 0.12 to 2.3 eV where the measured activation energy is under 0.09, so a high one doesn't show that the real capture is slow."], "members": [{"member": "(+2/+1)"}, {"member": "(+1/0)", "note": "Its own record has further notes. r²SCAN's rests on an extended curve.", "r²SCAN": 0.07}]}]}